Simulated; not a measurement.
{"formula": "KHfS2F", "space_group": "P2_1/m", "property": "point defect", "of": {"defect": "Hf on K's site"}, "method": {"name": "DD-RSH-CAM supercell at one k-point, with the atoms held where r²SCAN left them after a search in PBEsol, and corrected for its size", "program": "VASP 6.6.1, with our DFT code for the band gap and the permittivities, and pydefect 0.10.1 for the correction"}, "notes": ["Charges from +3 to +1 were calculated, in a supercell of 50 atoms whose images lie 10.3 Å apart. There, at one mean-value k-point, away from Γ, VASP relaxed twelve defect structures with PBEsol, and then, with r²SCAN, the best at each charge that the defect held. A relaxation stops, often at its first step in the second functional, once it is predicted to gain under 4 meV more in the first or 8 meV in the second, and that gain is counted. One that runs out of steps may have up to 50 meV left. The size correction (after Kumagai and Oba) uses a static permittivity of 6 to 27 by axis.", "Where Hf has a partly filled d or f shell, its levels are less sure, since its structures and spins come from semilocal functionals, and a hybrid too can misplace such a shell.", "Each charge's spin was chosen at a k-point that splits degenerate levels, and in PBEsol unless another came close there, so a higher one may be the true one. Only the nearest neighbours are listed, so longer bonds may be left out.", "The remaining notes are on the crystal's structure and ground state.", "The gap in r²SCAN is typically 20 to 30% too narrow, by our tests."], "caution": "Some of these results are doubtful; see the notes after them.", "structure": {"cell": {"a": 7.565, "b": 3.702, "c": 8.61, "beta": 107.87}, "sites": [["K", "2e", 0.203, 0.25, 0.3039], ["Hf", "2e", 0.3259, 0.25, 0.8231], ["S", "2e", 0.657, 0.25, 0.3662], ["S", "2e", 0.6822, 0.25, 0.9657], ["F", "2e", 0.0506, 0.25, 0.7591]], "relaxed_in": "r²SCAN", "starting_structure": "a guess, made by putting other elements into another crystal's structure, and relaxing or resizing it with learned potentials"}, "values": {"host_band_gap_eV": 3.7, "stable_charges": null, "transition_levels": [{"charges": "+3/+2", "above_valence_band_eV": null, "below_conduction_band_eV": null}, {"charges": "+2/+1", "above_valence_band_eV": null, "below_conduction_band_eV": null}, {"charges": "+1/0", "above_valence_band_eV": null, "below_conduction_band_eV": null}]}, "ground_state": {"method": "r²SCAN", "program": "our DFT code", "energy_above_hull_meV_per_atom": 0, "magnetic_order": "none"}, "notes_on_the_results": {"notes": ["VASP then ran DD-RSH-CAM on three of the defect's structures and on the perfect cell, with the atoms held. Those are the states that were stable in r²SCAN or might become so, with any other spin that lay lowest in PBEsol but that neither of the two could hold, and the hybrid hasn't tested any other charge. The valence-band top is the perfect cell's highest level, moved by r²SCAN's step from its k-point to the true top, and the gap of 3.7 eV is DD-RSH-CAM's by our DFT code. These values leave out spin–orbit coupling, which hardly changes the ground state's gap. DD-RSH-CAM's share of exact exchange falls from 100% at short range to 24% at long range, which is the inverse of the crystal's electronic permittivity, and is half way between at 0.4 Å. Where a band edge is made of d levels whose shell isn't full, DD-RSH-CAM's gap can be far too wide: by 1 to 3 eV in the monoxides from MnO to NiO (Liu et al., 2020, J. Phys.: Condens. Matter 32, 015502). In our tests it is 0.7 eV too wide in TiO₂, whose shell is empty, and in LiCoO₂, whose cobalt has no moment, it is 6.5 eV where HSE06 gives 4.2.", "The study in r²SCAN has these doubts. A separate search, for the crystal's doping limits, found this defect lower, with a formation energy at the valence-band top of −3.82 eV at a charge of +3. So which charges are stable isn't settled, nor is any level or energy that this undercuts. The hybrid ran only on its structures, so a level beside a charge of +3 and +2 isn't settled here either.", "As the Fermi level rises through the gap, the defect's charge seems to go from +3 to +2, then +1, then 0. (+3/+2) isn't settled, and came out 2.38 eV above the valence-band top and 1.32 eV below the conduction-band bottom. (+2/+1) isn't settled, and came out 2.71 eV above the valence-band top and 0.99 eV below the conduction-band bottom. (+1/0) isn't settled: at a charge of 0, its electron might trap itself in so polar a crystal, and no distortion that would trap it was calculated. It isn't known whether the defect can turn negative.", "Counting from the valence-band top, the study from r²SCAN's energies, in HSE06's gap of 2.7 eV, has (+3/+2) at 1.82 eV; (+2/+1) at 2.38 eV; (+1/0) not settled. That puts (+3/+2) 0.93 eV and (+2/+1) 0.37 eV below HSE06's conduction-band bottom. Not all of that study's levels are settled.", "At a charge of +3, it has 2 F at 2.08 Å and 3 S at 2.45 to 2.49 Å, where K had 2 F at 2.60 Å and 5 S at 3.28 to 3.31 Å (of which 2 S are now 3.96 to 3.99 Å away), and lies 0.9 Å off the site, and one S atom has moved 0.9 Å towards the defect's site. At a charge of +2, with one unpaired electron and 72% of the atoms' spin on one Hf, it has 2 F at 2.10 Å and 3 S at 2.51 to 2.55 Å, where K had 2 F at 2.60 Å and 5 S at 3.28 to 3.31 Å (of which 2 S are now 4.05 Å away), and lies 1.0 Å off the site, and one S atom has moved 0.8 Å towards the defect's site. At a charge of +1, it has 2 F at 2.13 to 2.22 Å and 3 S at 2.48 to 2.55 Å, where K had 2 F at 2.60 Å and 5 S at 3.28 to 3.31 Å (of which 2 S are now 4.03 to 4.06 Å away), and lies 0.9 Å off the site, and one S atom has moved 0.9 Å towards the defect's site.", "At a charge of +3, DD-RSH-CAM leaves a force of 0.7 eV/Å, net of any in the perfect cell, on an atom, so that state might gain up to some tenths of an eV by relaxing."], "on_the_method": {"known_error": "This sort of defect wasn't checked systematically, but donors' levels deeper than 0.1 eV were 0.4 eV from measured ones on average, and anion vacancies' 0.2 eV."}}, "run_times": {"this_property": ["Our DFT code, r²SCAN DFPT permittivity and Born charges with their ground state (10 atoms, 72 k-points, further k-points of its own for the field's response): 34 s on 16 vCPUs (AMD EPYC).", "Our DFT code, RPA@r²SCAN dielectric matrix at one q-point with its ground state (10 atoms, 3 k-points, 957 empty bands, 150 eV screening cutoff): 10 s on 16 vCPUs (AMD EPYC).", "Our DFT code, DD-RSH-CAM single point (10 atoms, 48 k-points): 2.0 min on 16 vCPUs (Intel Xeon).", "Our DFT code, DD-RSH-CAM's screened stand-in single point with band energies (10 atoms, 48 k-points, bands at 2 k-points): 1.8 min on 16 vCPUs (Intel Xeon).", "Our DFT code, r²SCAN single point (10 atoms, 36 k-points): 15 s on 4 vCPUs (Intel Xeon).", "Our DFT code, HSE06 single point with band energies (10 atoms, 48 k-points, bands at 2 k-points): 1.9 min on 16 vCPUs (Intel Xeon).", "Our DFT code, r²SCAN single point with band energies (10 atoms, 80 k-points, bands at 4 k-points): 20 s on 4 vCPUs (Intel Xeon).", "Our DFT code, r²SCAN DFPT Γ-point phonons, permittivity and Born charges with their ground state (10 atoms, 72 k-points, further k-points of its own for the field's response): 42 s on 16 vCPUs (AMD EPYC).", "pydefect, finite-size charge corrections, 19 runs: 2 to 3 s each on 4 vCPUs, summing to 40 s.", "Its runs, timed or not, include those on the perfect crystal, and the semilocal search for the defect's structures."]}}